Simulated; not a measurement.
{"formula": "La2CuTi3O10", "space_group": "I-4m2", "property": "magnetic ordering temperature, exchange couplings and magnons", "method": {"name": "r²SCAN+U (U = 3 eV on Cu and 1.4 eV on Ti) fit to collinear orders' energies, with a classical Monte Carlo", "program": "The DFT code and UppASD 6.0.2", "known_error": "Our tests had too few crystals with such spins to give its error."}, "notes": ["The couplings are from the energies of collinear orders, with the relaxed crystal held. 6 runs were made, in cells of up to 32 atoms. The k-meshes have 36 points.", "They are fitted to E = −Σ J e·e over pairs of unit vectors, so a positive J favours parallel spins. There are 3 couplings, out to 13.4 Å, which take in those of longer bonds. The fit has no separate term for one bond within that reach, at 7.67 Å, so its coupling is either missing or taken in by others. They have as many terms as there are energies, so nothing tests the fit.", "Without a U, this fit gave KCuF₃ five times its measured temperature, so with spins on Cu its temperatures may be far too high.", "The Curie–Weiss temperature is much rougher than an ordering temperature, and can have the wrong sign where couplings compete.", "A coupling's neighbours are the number of such pairs that an atom of its first site has, on average.", "With the same couplings, quantum spins S would have mean-field and Curie–Weiss temperatures (S + 1)/S times as large as these classical ones.", "With a U the couplings and magnons may still be too strong. Classical spins order too low, which can hide that in the temperature.", "The remaining notes are on the crystal's structure and ground state.", "In our tests on ten oxides and oxychlorides of divalent Cu, the gap in r²SCAN with a U missed measured ones by 0.4 eV on average, and was from 1.0 too narrow to 0.4 too wide.", "r²SCAN+U can choose the wrong magnetic order, or give one to a crystal that really has none."], "caution": "Some of these results are doubtful; see the notes after them.", "structure": {"cell": {"a": 3.836, "c": 26.202}, "sites": [["La", "4e", 0, 0, 0.4175], ["Cu", "2c", 0, 0.5, 0.25], ["Ti", "2a", 0, 0, 0], ["Ti", "4e", 0, 0, 0.1613], ["O", "4e", 0, 0, 0.0739], ["O", "4e", 0, 0, 0.2296], ["O", "4f", 0, 0.5, 0.0008], ["O", "4f", 0, 0.5, 0.147], ["O", "4f", 0, 0.5, 0.6434]], "relaxed_in": "r²SCAN+U (U = 3 eV on Cu and 1.4 eV on Ti)", "starting_structure": "a calculated one from the Materials Project"}, "values": {"neel_temperature_K": 13, "mean_field_temperature_K": 31, "curie_weiss_temperature_K": -31, "model_keeps_the_order": true, "magnon_bandwidth_meV": 16, "fastest_magnon_speed_km_per_s": 6.7, "mean_spins_with_what_they_induce_μB": {"Cu": 1.0}, "chief_couplings": [{"pair": "Cu–Cu", "distance_Å": 3.84, "neighbours": 4, "spins": "opposed", "J_meV": -2.01}, {"pair": "Cu–Cu", "distance_Å": 5.42, "neighbours": 4, "spins": "parallel", "J_meV": 0.02}, {"pair": "Cu–Cu", "distance_Å": 13.38, "neighbours": 8, "spins": "half opposed", "J_meV": 0.0}]}, "ground_state": {"method": "r²SCAN+U", "program": "dft", "energy_above_hull_meV_per_atom": 56, "magnetic_order": "antiferromagnetic"}, "notes_on_the_results": {"notes": ["All of one atom's couplings add up to: Cu +8.13 meV. In such a sum each counts as positive where it favours this order. In the model, parallel spins lie 8.0 meV per spin above this order, with the structure held.", "In the model this order is stable against every small turn, so no spiral, canting or other order lies lower.", "In one direction its order has next to no stiffness, since its layers or chains are hardly coupled or since couplings cancel, and a lone layer or chain of such spins never quite orders. So the Monte Carlo's figure is only an estimate: the temperature at which the order spreads across the finite sample that was simulated, or across one of its layers. Whether and where the real crystal orders would depend on its anisotropy and on quantum fluctuations, which are left out.", "The magnons are from linear spin-wave theory without anisotropy. The long waves' speed in the slowest direction couldn't be settled."]}, "run_times": {"this_property": ["r²SCAN+U single point, 4 runs (32 atoms, 36 k-points, spin-polarised): 25 to 40 s each on 16 vCPUs (Intel Xeon), summing to 2.1 min.", "r²SCAN+U single point, 2 runs (32 atoms, 36 k-points, spin-polarised): 44 s each on 4 vCPUs (Intel Xeon).", "UppASD, classical Heisenberg Monte Carlo temperature scan with the model's ground state and spin waves (2 spins and 16 couplings per cell, supercells of some thousands of spins): 42 s on 16 vCPUs (AMD EPYC).", "Together these used 50 vCPU-minutes."]}}